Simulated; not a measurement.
{"material": "amorphous Ba₀.₅Y₀.₅O₁.₀₇N₀.₁₂ on Si", "family": "amorphous insulators on silicon, germanium and other cubic channels", "design": {"channel": "Si", "host": "Y", "guest": "Ba", "share": 0.5, "nitrogen": 0.1}, "what": "one periodic stack of amorphous Ba₀.₅Y₀.₅O₁.₀₇N₀.₁₂ and Si(001), with two interfaces", "formula": "Ba23Y23N7O63Si88", "method": "A stack is periodic, with two abrupt interfaces on Si(001), and has no native oxide, interlayer, hydrogen or fixed charge. The insulator has just enough extra anions to take the electrons of the faces' cut bonds. The insulator was melted and quenched between the faces by the learned potential PET-MAD, with every mass set to 25 u, under restraints that keep the channel whole, its back bonds free of anions, the anions apart and the film unpolarised. Then r²SCAN relaxed it for up to about eight steps at one k-point, with the channel's inner planes held, and lined up the two sides by the potentials at their atoms. The insulator's edges are medians over 6 cells of the glass alone, which PET-MAD quenched and r²SCAN relaxed. They are from PBE0 with 1/ε∞ of exact exchange, in one snapshot of PET-MAD's zero-point and 300 K vibrations. The channel's edges are HSE06's at r²SCAN's lattice, with the valence edge raised as spin–orbit coupling raises r²SCAN's. The code is our DFT code, but for the channel's lattice and spin–orbit shift and the glass's ε∞, which are VASP's.", "check_against_measurements": {"summary": "This method failed its check, against internal photoemission from one group on 12 channels and photoemission from seven groups on silicon. Between channels, a change in the insulator's conduction edge over the channel's valence edge was 0.68 eV off (root mean square), where 0.5 was allowed and predicting no change gives 0.70. A change of insulator was 0.69 eV off for electrons, against 0.64, and 0.87 for holes, against 0.92. Without silica, both were about twice as far off as predicting no change. Against internal photoemission, the conduction edges of insulators other than silica lay 0.5 eV too low on silicon, on average, and 0.5 eV too high on germanium. Barriers for holes were 0.7 eV too high on average, and Al₂O₃'s and HfO₂'s on silicon 0.9 to 2.3 eV too high. Nine of the alloy channels weren't compared, SiGe among them. The channel's gap, which the barrier for electrons subtracts, is unchecked, as are the density, the permittivity and the bonds.", "properties": {}}, "caveats": ["The potential feels no long-range field, and it sets where the ions near the interface end up, and so the interface's dipole. Melting eight pairs again in r²SCAN moved their mean barriers by up to 0.7 eV, and the standard errors leave that out.", "A stack has a gap if r²SCAN gives it over 0.3 eV at its one k-point. The others are averaged in, and the mean is unsound if they are the majority.", "By our own rule, a cell is partly crystallised if its cations' strongest Bragg peak is over half a perfect crystal's. Glassy ones have 0.15 to 0.4 of it, and some lie between.", "The hybrid's gaps of these glasses can miss those of real films by about 2 eV either way. Silica's is 9.9 eV against a measured 8.9 (Afanas'ev and Stesmans, 2000)."], "against_photoemission": "This very pair wasn't compared. In the check's Y₂O₃ on Si, the insulator's conduction edge over the channel's valence edge is 0.13 eV below the median of 2 series of measurements (whose values span 0.4 eV), and the barrier for holes is 0.14 eV below the median of 2 series of measurements (whose values span 0.8 eV). Nitrogen moves the valence edge, and this design may miss by another amount.", "this_stack": {"electron_barrier_ev": 1.13, "hole_barrier_ev": 1.013, "r2scan_gap_at_one_k_point_ev": 1.139}, "mean_of_all_stacks": {"electron_barrier_ev": 1.004, "hole_barrier_ev": 1.142, "percent_with_a_gap": 70.0}, "partly_crystallised": false, "strongest_bragg_peak_of_the_cations": 0.251, "mean_atom_of_the_channel_faces": {"bonds_to_insulator_anions": 2.0, "bonds_to_insulator_cations": 0.0, "bonds_along_the_face": 0.0, "share_with_under_four_bonds": 0.0}, "largest_force_left_ev_angstrom": 0.054, "quench_ps": 13.8, "structure_from_learned_potential": {"lattice_angstrom": [[10.88, 0.0, 0.0], [0.0, 10.88, 0.0], [0.0, 0.0, 33.79]], "sites_fractional": [["Si", 0.9735, 0.9804, 0.4052], ["Si", 0.2643, 0.2689, 0.401], ["Si", 0.0158, 0.5138, 0.3988], ["Si", 0.2263, 0.714, 0.402], ["Si", 0.5209, 0.0158, 0.4023], ["Si", 0.7362, 0.2184, 0.404], ["Si", 0.4657, 0.4826, 0.4013], ["Si", 0.7658, 0.7707, 0.4055], ["Si", 0.1246, 0.3732, 0.3602], ["Si", 0.3752, 0.1237, 0.3632], ["Si", 0.1213, 0.871, 0.3662], ["Si", 0.3651, 0.6176, 0.359], ["Si", 0.625, 0.3732, 0.3663], ["Si", 0.8726, 0.1171, 0.3615], ["Si", 0.6254, 0.8721, 0.3627], ["Si", 0.8711, 0.6283, 0.3635], ["Si", 0.9967, 0.2466, 0.3221], ["Si", 0.2474, 0.9967, 0.3241], ["Si", 0.999, 0.7507, 0.3228], ["Si", 0.2453, 0.4955, 0.3191], ["Si", 0.501, 0.2501, 0.323], ["Si", 0.7472, 0.9963, 0.321], ["Si", 0.4976, 0.7482, 0.3225], ["Si", 0.7476, 0.4986, 0.3239], ["Si", 0.125, 0.125, 0.2817], ["Si", 0.375, 0.375, 0.2817], ["Si", 0.125, 0.625, 0.2817], ["Si", 0.375, 0.875, 0.2817], ["Si", 0.625, 0.125, 0.2817], ["Si", 0.875, 0.375, 0.2817], ["Si", 0.625, 0.625, 0.2817], ["Si", 0.875, 0.875, 0.2817], ["Si", 0.0, 0.0, 0.2415], ["Si", 0.25, 0.25, 0.2415], ["Si", 0.0, 0.5, 0.2415], ["Si", 0.25, 0.75, 0.2415], ["Si", 0.5, 0.0, 0.2415], ["Si", 0.75, 0.25, 0.2415], ["Si", 0.5, 0.5, 0.2415], ["Si", 0.75, 0.75, 0.2415], ["Si", 0.125, 0.375, 0.2012], ["Si", 0.375, 0.125, 0.2012], ["Si", 0.125, 0.875, 0.2012], ["Si", 0.375, 0.625, 0.2012], ["Si", 0.625, 0.375, 0.2012], ["Si", 0.875, 0.125, 0.2012], ["Si", 0.625, 0.875, 0.2012], ["Si", 0.875, 0.625, 0.2012], ["Si", 0.0, 0.25, 0.161], ["Si", 0.25, 0.0, 0.161], ["Si", 0.0, 0.75, 0.161], ["Si", 0.25, 0.5, 0.161], ["Si", 0.5, 0.25, 0.161], ["Si", 0.75, 0.0, 0.161], ["Si", 0.5, 0.75, 0.161], ["Si", 0.75, 0.5, 0.161], ["Si", 0.125, 0.125, 0.1207], ["Si", 0.375, 0.375, 0.1207], ["Si", 0.125, 0.625, 0.1207], ["Si", 0.375, 0.875, 0.1207], ["Si", 0.625, 0.125, 0.1207], ["Si", 0.875, 0.375, 0.1207], ["Si", 0.625, 0.625, 0.1207], ["Si", 0.875, 0.875, 0.1207], ["Si", 0.0047, 0.9981, 0.0783], ["Si", 0.2495, 0.2489, 0.0815], ["Si", 0.9962, 0.5049, 0.0804], ["Si", 0.246, 0.7561, 0.0776], ["Si", 0.4968, 0.0025, 0.0795], ["Si", 0.7498, 0.2529, 0.0796], ["Si", 0.5008, 0.5002, 0.0804], ["Si", 0.7496, 0.7539, 0.081], ["Si", 0.1221, 0.375, 0.0432], ["Si", 0.3698, 0.1271, 0.0386], ["Si", 0.1252, 0.8778, 0.0315], ["Si", 0.3761, 0.6271, 0.0406], ["Si", 0.6317, 0.3832, 0.0381], ["Si", 0.8801, 0.1319, 0.0403], ["Si", 0.6266, 0.8796, 0.0402], ["Si", 0.8815, 0.6408, 0.0399], ["Si", 0.0161, 0.2468, 0.9988], ["Si", 0.2252, 0.0357, 0.9917], ["Si", 0.976, 0.7715, 0.9895], ["Si", 0.2622, 0.4804, 0.0045], ["Si", 0.4801, 0.2755, 0.002], ["Si", 0.7722, 0.9911, 0.0019], ["Si", 0.521, 0.7321, 0.0017], ["Si", 0.7393, 0.5403, 0.0008], ["O", 0.2128, 0.2298, 0.8551], ["Ba", 0.853, 0.4359, 0.7406], ["Y", 0.577, 0.2999, 0.5696], ["O", 0.4663, 0.006, 0.8628], ["Y", 0.9704, 0.5615, 0.826], ["O", 0.8044, 0.5127, 0.9583], ["O", 0.3751, 0.3836, 0.993], ["Ba", 0.9777, 0.7301, 0.5794], ["O", 0.3873, 0.7895, 0.7094], ["O", 0.9615, 0.4486, 0.4386], ["O", 0.0716, 0.978, 0.8556], ["O", 0.67, 0.2998, 0.7723], ["Ba", 0.2705, 0.7885, 0.6447], ["O", 0.8678, 0.8769, 0.4182], ["Y", 0.4456, 0.8002, 0.835], ["N", 0.8619, 0.543, 0.6714], ["O", 0.5324, 0.3894, 0.515], ["Ba", 0.0844, 0.0601, 0.6839], ["Y", 0.0513, 0.9341, 0.7862], ["O", 0.8038, 0.2501, 0.4454], ["O", 0.4141, 0.4213, 0.8783], ["O", 0.1139, 0.1389, 0.9847], ["Ba", 0.2059, 0.1738, 0.5862], ["Y", 0.0888, 0.7772, 0.8758], ["O", 0.7995, 0.8623, 0.5601], ["N", 0.5632, 0.4834, 0.6053], ["Y", 0.2705, 0.433, 0.833], ["Ba", 0.1969, 0.9086, 0.4885], ["O", 0.6221, 0.1233, 0.4167], ["O", 0.4163, 0.2539, 0.6097], ["O", 0.4615, 0.1079, 0.7224], ["Ba", 0.5088, 0.99, 0.9365], ["Y", 0.9272, 0.3458, 0.5588], ["O", 0.7669, 0.8655, 0.6866], ["O", 0.8691, 0.8841, 0.985], ["N", 0.0806, 0.4287, 0.7892], ["Y", 0.0365, 0.5608, 0.4912], ["O", 0.2012, 0.5043, 0.961], ["O", 0.6314, 0.2294, 0.6751], ["N", 0.4806, 0.7673, 0.5238], ["O", 0.1164, 0.6158, 0.4189], ["Ba", 0.6654, 0.6589, 0.5619], ["O", 0.4596, 0.7813, 0.9619], ["O", 0.5037, 0.5585, 0.4401], ["O", 0.7962, 0.6122, 0.7906], ["O", 0.3726, 0.3532, 0.7796], ["O", 0.6303, 0.6368, 0.9846], ["Ba", 0.9143, 0.0094, 0.913], ["Ba", 0.3429, 0.5577, 0.5423], ["O", 0.0122, 0.0414, 0.447], ["Ba", 0.7754, 0.9976, 0.6193], ["N", 0.2324, 0.3561, 0.6879], ["Ba", 0.2151, 0.6607, 0.7517], ["Ba", 0.5791, 0.4904, 0.8244], ["Y", 0.7063, 0.4117, 0.6478], ["O", 0.6141, 0.7093, 0.8649], ["O", 0.1288, 0.705, 0.5225], ["Y", 0.0163, 0.2495, 0.4664], ["Y", 0.9451, 0.7539, 0.6846], ["O", 0.2827, 0.8206, 0.8788], ["Ba", 0.2903, 0.2786, 0.9252], ["Ba", 0.7279, 0.0363, 0.7317], ["N", 0.9968, 0.7162, 0.9431], ["Y", 0.4982, 0.7586, 0.4602], ["O", 0.945, 0.1817, 0.5216], ["Ba", 0.6073, 0.6998, 0.7084], ["Ba", 0.6339, 0.117, 0.8263], ["O", 0.2718, 0.0348, 0.6457], ["Ba", 0.3598, 0.6244, 0.9154], ["Y", 0.4572, 0.1075, 0.6543], ["O", 0.0978, 0.3896, 0.5098], ["O", 0.0855, 0.13, 0.7601], ["Y", 0.7564, 0.7986, 0.8144], ["O", 0.5369, 0.967, 0.6167], ["O", 0.8613, 0.8022, 0.873], ["O", 0.1221, 0.6528, 0.6812], ["O", 0.3757, 0.6161, 0.8175], ["O", 0.262, 0.5483, 0.6154], ["O", 0.9759, 0.3116, 0.9573], ["Ba", 0.7326, 0.2934, 0.9333], ["O", 0.3726, 0.369, 0.4151], ["O", 0.5117, 0.2276, 0.958], ["Y", 0.0123, 0.5107, 0.9318], ["O", 0.2071, 0.2174, 0.4417], ["O", 0.0516, 0.7381, 0.8126], ["O", 0.2996, 0.756, 0.4409], ["O", 0.8729, 0.5323, 0.5277], ["O", 0.0488, 0.3378, 0.6065], ["O", 0.7037, 0.7251, 0.4464], ["Y", 0.4078, 0.9387, 0.75], ["Y", 0.4008, 0.4347, 0.6448], ["N", 0.5747, 0.8703, 0.7832], ["O", 0.0008, 0.8764, 0.6365], ["Y", 0.4845, 0.9577, 0.5541], ["O", 0.2772, 0.0273, 0.9469], ["O", 0.2788, 0.9273, 0.7987], ["O", 0.0566, 0.8641, 0.7271], ["O", 0.7634, 0.2994, 0.5929], ["O", 0.7279, 0.0586, 0.9619], ["O", 0.7948, 0.1695, 0.8749], ["Y", 0.7694, 0.6712, 0.9086], ["Ba", 0.7076, 0.4688, 0.4687], ["O", 0.86, 0.5166, 0.8815], ["Y", 0.1992, 0.2992, 0.7499], ["Y", 0.5197, 0.3053, 0.7319], ["Ba", 0.4354, 0.1979, 0.4806], ["O", 0.4747, 0.9601, 0.4442], ["O", 0.1218, 0.5561, 0.8765], ["Y", 0.2671, 0.027, 0.8563], ["Y", 0.1001, 0.4716, 0.6534], ["Ba", 0.7882, 0.0172, 0.5001], ["O", 0.5455, 0.4703, 0.6947], ["Ba", 0.988, 0.2143, 0.8291], ["O", 0.3195, 0.0457, 0.5324], ["O", 0.8488, 0.9675, 0.7931], ["O", 0.5946, 0.1095, 0.5333]]}, "structure_after_r2scan": {"lattice_angstrom": [[10.88, 0.0, 0.0], [0.0, 10.88, 0.0], [0.0, 0.0, 33.79]], "sites_fractional": [["Si", 0.974, 0.9812, 0.4047], ["Si", 0.2665, 0.2694, 0.4016], ["Si", 0.0169, 0.5159, 0.3989], ["Si", 0.2281, 0.7157, 0.402], ["Si", 0.5222, 0.0168, 0.4028], ["Si", 0.7364, 0.2199, 0.4039], ["Si", 0.4673, 0.483, 0.4015], ["Si", 0.7673, 0.7717, 0.4051], ["Si", 0.1251, 0.3732, 0.3608], ["Si", 0.3761, 0.1241, 0.3636], ["Si", 0.1229, 0.8724, 0.3662], ["Si", 0.3661, 0.6178, 0.3592], ["Si", 0.6258, 0.3741, 0.3664], ["Si", 0.8724, 0.1181, 0.3615], ["Si", 0.6259, 0.873, 0.3628], ["Si", 0.8722, 0.629, 0.3633], ["Si", 0.9972, 0.247, 0.3221], ["Si", 0.2485, 0.9977, 0.3239], ["Si", 0.0001, 0.7516, 0.3226], ["Si", 0.2457, 0.4955, 0.3193], ["Si", 0.5015, 0.2505, 0.3231], ["Si", 0.7476, 0.9968, 0.3209], ["Si", 0.498, 0.7485, 0.3226], ["Si", 0.7482, 0.4989, 0.3237], ["Si", 0.125, 0.125, 0.2817], ["Si", 0.375, 0.375, 0.2817], ["Si", 0.125, 0.625, 0.2817], ["Si", 0.375, 0.875, 0.2817], ["Si", 0.625, 0.125, 0.2817], ["Si", 0.875, 0.375, 0.2817], ["Si", 0.625, 0.625, 0.2817], ["Si", 0.875, 0.875, 0.2817], ["Si", 0.0, 0.0, 0.2415], ["Si", 0.25, 0.25, 0.2415], ["Si", 0.0, 0.5, 0.2415], ["Si", 0.25, 0.75, 0.2415], ["Si", 0.5, 0.0, 0.2415], ["Si", 0.75, 0.25, 0.2415], ["Si", 0.5, 0.5, 0.2415], ["Si", 0.75, 0.75, 0.2415], ["Si", 0.125, 0.375, 0.2012], ["Si", 0.375, 0.125, 0.2012], ["Si", 0.125, 0.875, 0.2012], ["Si", 0.375, 0.625, 0.2012], ["Si", 0.625, 0.375, 0.2012], ["Si", 0.875, 0.125, 0.2012], ["Si", 0.625, 0.875, 0.2012], ["Si", 0.875, 0.625, 0.2012], ["Si", 0.0, 0.25, 0.161], ["Si", 0.25, 0.0, 0.161], ["Si", 0.0, 0.75, 0.161], ["Si", 0.25, 0.5, 0.161], ["Si", 0.5, 0.25, 0.161], ["Si", 0.75, 0.0, 0.161], ["Si", 0.5, 0.75, 0.161], ["Si", 0.75, 0.5, 0.161], ["Si", 0.125, 0.125, 0.1207], ["Si", 0.375, 0.375, 0.1207], ["Si", 0.125, 0.625, 0.1207], ["Si", 0.375, 0.875, 0.1207], ["Si", 0.625, 0.125, 0.1207], ["Si", 0.875, 0.375, 0.1207], ["Si", 0.625, 0.625, 0.1207], ["Si", 0.875, 0.875, 0.1207], ["Si", 0.0051, 0.9973, 0.0787], ["Si", 0.25, 0.2483, 0.0821], ["Si", 0.9976, 0.5034, 0.0808], ["Si", 0.2473, 0.7543, 0.078], ["Si", 0.4979, 0.001, 0.0799], ["Si", 0.7509, 0.251, 0.0799], ["Si", 0.501, 0.4992, 0.0805], ["Si", 0.7503, 0.7527, 0.0812], ["Si", 0.1224, 0.3733, 0.0436], ["Si", 0.371, 0.1258, 0.0401], ["Si", 0.1257, 0.8753, 0.0326], ["Si", 0.3755, 0.6252, 0.0405], ["Si", 0.6324, 0.3802, 0.0389], ["Si", 0.8795, 0.1289, 0.0404], ["Si", 0.6257, 0.8775, 0.0404], ["Si", 0.8832, 0.6381, 0.0407], ["Si", 0.0183, 0.2427, 0.9996], ["Si", 0.2284, 0.0328, 0.9945], ["Si", 0.9775, 0.7675, 0.9907], ["Si", 0.2642, 0.4759, 0.0047], ["Si", 0.4814, 0.2716, 0.0031], ["Si", 0.7723, 0.9858, 0.002], ["Si", 0.5224, 0.7287, 0.0018], ["Si", 0.7415, 0.5358, 0.0022], ["O", 0.2199, 0.2226, 0.8551], ["Ba", 0.8621, 0.4235, 0.7421], ["Y", 0.5864, 0.2995, 0.5708], ["O", 0.4725, 0.9984, 0.8616], ["Y", 0.9785, 0.5536, 0.8272], ["O", 0.8055, 0.5063, 0.9597], ["O", 0.3775, 0.38, 0.9934], ["Ba", 0.9864, 0.736, 0.5785], ["O", 0.397, 0.776, 0.7104], ["O", 0.9618, 0.453, 0.4389], ["O", 0.0781, 0.9746, 0.8558], ["O", 0.6784, 0.2917, 0.7756], ["Ba", 0.2898, 0.7809, 0.644], ["O", 0.8699, 0.877, 0.4184], ["Y", 0.455, 0.7902, 0.8356], ["N", 0.8772, 0.5292, 0.6731], ["O", 0.5353, 0.3901, 0.5165], ["Ba", 0.0922, 0.0495, 0.6844], ["Y", 0.0535, 0.9289, 0.7865], ["O", 0.8049, 0.2538, 0.445], ["O", 0.4191, 0.4132, 0.8801], ["O", 0.1162, 0.1345, 0.9861], ["Ba", 0.2182, 0.1739, 0.5892], ["Y", 0.09, 0.7752, 0.8766], ["O", 0.8074, 0.8653, 0.5593], ["N", 0.5768, 0.4782, 0.6076], ["Y", 0.2817, 0.4242, 0.8322], ["Ba", 0.2005, 0.9168, 0.4867], ["O", 0.6237, 0.1238, 0.4175], ["O", 0.43, 0.2493, 0.6124], ["O", 0.4776, 0.0954, 0.7232], ["Ba", 0.5106, 0.9837, 0.9355], ["Y", 0.9356, 0.3473, 0.5585], ["O", 0.7681, 0.8488, 0.6872], ["O", 0.8695, 0.8782, 0.9859], ["N", 0.092, 0.4255, 0.7895], ["Y", 0.0375, 0.5652, 0.491], ["O", 0.2027, 0.498, 0.9613], ["O", 0.6521, 0.2139, 0.6767], ["N", 0.4876, 0.7644, 0.5242], ["O", 0.1176, 0.6183, 0.4186], ["Ba", 0.6703, 0.6587, 0.5644], ["O", 0.4655, 0.7742, 0.9608], ["O", 0.5059, 0.5581, 0.4406], ["O", 0.8018, 0.6023, 0.7919], ["O", 0.3804, 0.3403, 0.7796], ["O", 0.6342, 0.634, 0.9868], ["Ba", 0.9248, 0.0101, 0.915], ["Ba", 0.3463, 0.5561, 0.5417], ["O", 0.0134, 0.044, 0.4462], ["Ba", 0.7821, 0.9992, 0.6187], ["N", 0.239, 0.3564, 0.6886], ["Ba", 0.2166, 0.6562, 0.7506], ["Ba", 0.5924, 0.4817, 0.8271], ["Y", 0.7193, 0.4007, 0.6492], ["O", 0.6206, 0.7029, 0.8661], ["O", 0.1328, 0.7098, 0.521], ["Y", 0.019, 0.2532, 0.466], ["Y", 0.9493, 0.7462, 0.6837], ["O", 0.2854, 0.8171, 0.8775], ["Ba", 0.2931, 0.2701, 0.9252], ["Ba", 0.7387, 0.024, 0.7305], ["N", 0.9999, 0.7119, 0.9447], ["Y", 0.5007, 0.7585, 0.4604], ["O", 0.9496, 0.1842, 0.5206], ["Ba", 0.617, 0.6829, 0.7134], ["Ba", 0.6499, 0.1028, 0.8263], ["O", 0.2846, 0.028, 0.6481], ["Ba", 0.3582, 0.6188, 0.9146], ["Y", 0.4704, 0.0994, 0.6551], ["O", 0.0998, 0.3944, 0.5094], ["O", 0.088, 0.1249, 0.7604], ["Y", 0.7671, 0.7898, 0.8159], ["O", 0.5433, 0.9617, 0.6157], ["O", 0.8623, 0.8054, 0.8759], ["O", 0.1317, 0.6549, 0.6787], ["O", 0.3846, 0.6059, 0.8188], ["O", 0.2751, 0.5417, 0.6151], ["O", 0.9781, 0.3063, 0.958], ["Ba", 0.7329, 0.288, 0.934], ["O", 0.3737, 0.3704, 0.4157], ["O", 0.5143, 0.2209, 0.9595], ["Y", 0.0131, 0.5075, 0.9325], ["O", 0.2107, 0.2173, 0.4426], ["O", 0.0465, 0.7355, 0.8142], ["O", 0.3017, 0.7576, 0.441], ["O", 0.8772, 0.5345, 0.5289], ["O", 0.0603, 0.3384, 0.6051], ["O", 0.7061, 0.7247, 0.446], ["Y", 0.4198, 0.9266, 0.7502], ["Y", 0.4125, 0.4306, 0.6461], ["N", 0.5831, 0.8561, 0.7846], ["O", 1.0, 0.8789, 0.637], ["Y", 0.4905, 0.9564, 0.5535], ["O", 0.2826, 0.0197, 0.9504], ["O", 0.2817, 0.9186, 0.7961], ["O", 0.0512, 0.8552, 0.7281], ["O", 0.7742, 0.2912, 0.5933], ["O", 0.7293, 0.0508, 0.9614], ["O", 0.8052, 0.167, 0.8766], ["Y", 0.7714, 0.6711, 0.9104], ["Ba", 0.7096, 0.4713, 0.4699], ["O", 0.8625, 0.5186, 0.8825], ["Y", 0.2055, 0.2937, 0.7498], ["Y", 0.5311, 0.2929, 0.734], ["Ba", 0.4404, 0.199, 0.482], ["O", 0.4757, 0.9611, 0.4448], ["O", 0.1239, 0.5537, 0.8775], ["Y", 0.2746, 0.0194, 0.8529], ["Y", 0.1083, 0.4701, 0.653], ["Ba", 0.7941, 0.0175, 0.4994], ["O", 0.5592, 0.4538, 0.6965], ["Ba", 0.9956, 0.2083, 0.8292], ["O", 0.3246, 0.0469, 0.5332], ["O", 0.853, 0.9636, 0.795], ["O", 0.6, 0.1094, 0.5332]]}, "definitions": "The barrier for holes is the channel's valence edge less the insulator's, and that for electrons is the insulator's conduction edge less the channel's. By our own rule, the glass's valence edge passes over one filled level for every 20 anions, which in oxides usually puts it 0.2 to 0.7 eV under the highest, and with nitrogen can put it further. Its conduction edge passes over up to as many empty levels that are spread over fewer than ten atoms.", "run_times": ["r²SCAN and HSE06 on the channel's crystal in our DFT code (8 atoms): 26 s on 16 vCPUs (Intel Xeon).", "melt, quench and vibrations of the glass with PET-MAD, 6 runs (92 atoms): 1,623 to 1,756 s each on 4 vCPUs (AMD EPYC).", "r²SCAN relaxation of the glass in our DFT code, 6 runs (92 atoms): 208 to 946 s each on 16 vCPUs (AMD EPYC, Intel Xeon).", "levels of the glass in our DFT code, once with HSE06 and twice with dielectric-dependent PBE0, 6 runs (92 atoms): 275 to 505 s each on 16 vCPUs (AMD EPYC, Intel Xeon).", "melt and quench of the insulator on the channel with PET-MAD, 10 runs (204 atoms): 777 to 1,339 s each on 16 vCPUs (AMD EPYC).", "r²SCAN relaxation of the stack in our DFT code, 10 runs (204 atoms): 144 to 577 s each on 16 vCPUs (AMD EPYC, Intel Xeon)."]}